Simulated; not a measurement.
{"material": "amorphous SiO₂/largely crystalline HfO₂ with an oxide layer of 50% Sc and 50% W", "family": "dipole layers between amorphous silica and largely crystalline hafnia", "design": {"dopant": "W", "codopant": "Sc", "share": 50}, "added_cations_1e14_per_cm2": {"Sc": 3.63, "W": 3.63}, "method": "Learned potentials made this structure. NEP89 quenched the two films, and PET-MAD relaxed them, and then, with every mass set to 25 u, melted the middle of the stack at 5000 K, held it at 3200 K for 4.5 ps, cooled it to 1400 K in 9 ps and then to 100 K, and relaxed it. r²SCAN at 500 eV (PAW, Γ point, dipole correction) then relaxed it for up to 12 steps, towards 0.12 eV/Å. Atoms tagged 0 stayed where the potentials put them, and those tagged 2 moved as one body. The undoped stacks' and crystalline oxides' values were calculated beforehand in the DFT code, with the same PAW files. A threshold shift is the vacuum step of a blank, which is the same stack with a layer of HfO₂, less this stack's.", "check_against_measurements": "This method missed its check: for six elements, differences between mean shifts were 0.32 V off, where 0.25 was allowed and predicting no change gives 0.44. That supports a large change's direction, and not its size. The other quantities are unchecked. Measured with Sc alone, in other stacks: −0.05 V for a whole film of its oxide, with fixed charge taken out (Adachi et al., ECS Transactions 11(4), 157, 2007). No measured shift was compared for W.", "limits": "There is no silicon channel, gate metal or fixed charge, and the layer was put at the interface by hand. The potentials have no explicit long-range electrostatics. PET-MAD's energies favour large dipoles more than r²SCAN's do, so it probably exaggerates differences between layers. The slab's free faces can set its gap. The melt's height is fixed by an assumed volume for each oxide, which the added thickness mostly repeats.", "note": "This is one small glass. Its step scatters from glass to glass by 0.6 to 1.2 V, depending on the layer, so only the mean of many is a prediction. A state's shares are as the DFT code divides it among the atoms, and another division would give other shares.", "zero_of_the_shifts": "The blank only adds HfO₂ to HfO₂, which should shift nothing, yet its vacuum step lies 0.26 ± 0.05 V from that of the stack with no layer, for an unknown cause. So the zero of these shifts is unsure by about that much, and those from the blank were mostly more negative than the measured ones. This layer's mean shift is negative from the blank and positive from the stack with no layer, so the calculation doesn't show which way it moves a threshold.", "threshold_shift_of_all_cells_V": {"mean": -0.121, "standard_error": 0.074, "cells": 128, "mean_from_the_stack_with_no_layer": 0.144}, "r2SCAN": {"vacuum_step_hafnia_less_silica_eV": -1.148, "slab_gap_eV": 2.88, "highest_filled_state_shares": {"Si": 0.0, "O": 0.94, "Hf": 0.05, "Sc": 0.01, "W": 0.0}, "lowest_empty_state_shares": {"Si": 0.01, "O": 0.38, "Hf": 0.05, "Sc": 0.01, "W": 0.55}, "threshold_shift_V": -0.685, "largest_force_left_eV_per_angstrom": 0.096, "dopants": {"Sc": {"effective_coordination_number": 4.75, "oxygen_bond_angstrom": 2.05, "share_of_its_oxygens_on_Si": 0.2, "share_of_its_oxygens_on_Hf": 0.6}, "W": {"effective_coordination_number": 4.47, "oxygen_bond_angstrom": 1.831, "share_of_its_oxygens_on_Si": 0.22, "share_of_its_oxygens_on_Hf": 0.5}}, "Si_O_Si_bridges": 45, "oxygens_on_one_Si": 6, "O_O_bonds": 0}, "structure_from_the_learned_potentials": {"cell_angstrom": [10.5, 10.5, 30.0], "elements": "Si O O O O Si O Si O O O O O O O O Si O O O O Si Si O Si Si Si Si O O O O O O O O O Si O O O Si Si O O O Si O Si Si Si Si O O Si O O O O O O O Si Si O O Si Si O Si O O Hf O O O Hf O O Hf O Hf Hf Hf O O O Hf Hf Hf O O O O O O O O O O O Hf O Hf Hf O O O Hf Hf O Hf O Hf O O O O O Hf Hf O O O O O Hf O O O O Hf Hf O Hf O O O O O O O Hf Hf Sc W O O O O O Sc O O O O O W O O O O Sc O O W O Sc W O", "tags": "11111001100110100000000001110111011111111100100110011011011010110000000121211111112121121212121212212222112111111121222221222111221221112222122211111111111111111111111111", "positions_angstrom": [[1.38, 9.444, 11.516], [4.853, 4.282, 13.011], [8.055, 10.298, 13.026], [1.805, 7.863, 11.395], [4.054, 0.102, 10.433], [8.188, 0.898, 6.921], [1.486, 5.811, 5.272], [3.982, 0.215, 12.055], [10.367, 6.153, 11.99], [5.612, 6.841, 7.269], [10.018, 4.666, 8.531], [8.422, 3.59, 9.962], [8.913, 6.13, 14.311], [2.063, 1.444, 7.892], [8.744, 9.254, 10.46], [3.98, 1.221, 5.943], [5.26, 0.381, 6.514], [0.76, 6.857, 7.587], [5.217, 0.581, 8.115], [10.128, 4.132, 6.025], [8.543, 2.496, 7.248], [6.962, 6.324, 8.067], [1.515, 7.2, 6.181], [6.756, 0.891, 6.109], [4.861, 9.972, 9.223], [1.402, 6.276, 11.442], [9.514, 2.529, 10.523], [8.027, 1.406, 12.832], [9.312, 0.175, 5.947], [4.186, 1.835, 12.302], [7.858, 5.287, 11.896], [2.448, 5.393, 12.352], [3.102, 7.544, 6.395], [10.467, 9.512, 12.306], [6.606, 2.114, 13.117], [2.468, 10.213, 12.429], [6.246, 9.392, 9.835], [10.448, 2.994, 13.321], [1.354, 10.248, 10.105], [10.41, 1.783, 9.394], [6.655, 5.54, 9.472], [5.406, 2.912, 12.349], [1.259, 4.335, 5.985], [4.125, 8.691, 8.53], [1.484, 5.716, 9.914], [7.865, 5.227, 7.202], [2.407, 1.551, 6.262], [8.357, 7.811, 12.541], [8.892, 6.296, 12.663], [0.943, 5.465, 8.408], [9.067, 4.085, 7.28], [7.719, 9.17, 9.225], [4.949, 9.749, 12.867], [0.387, 9.993, 7.811], [8.886, 9.259, 12.07], [9.081, 2.243, 13.759], [1.448, 0.438, 5.566], [8.553, 1.482, 11.297], [3.592, 2.152, 16.774], [7.754, 7.709, 8.5], [10.447, 3.206, 11.703], [8.077, 10.421, 8.266], [7.239, 4.511, 10.583], [3.513, 5.022, 13.556], [0.643, 8.482, 5.629], [5.111, 9.277, 6.19], [0.287, 9.986, 6.188], [4.492, 8.036, 7.073], [2.027, 2.975, 5.528], [0.948, 0.635, 8.812], [1.867, 4.512, 7.489], [0.268, 4.327, 14.2], [8.454, 9.693, 23.189], [8.354, 4.646, 19.049], [4.573, 9.686, 24.676], [0.566, 6.25, 20.231], [2.071, 10.046, 19.608], [6.052, 7.528, 14.962], [8.62, 9.637, 21.102], [5.011, 3.166, 17.703], [0.229, 9.644, 16.089], [4.365, 7.748, 20.156], [0.619, 0.931, 24.286], [7.162, 9.808, 18.636], [7.339, 0.944, 22.906], [8.647, 6.211, 21.066], [3.083, 0.564, 15.043], [5.871, 0.939, 24.3], [9.967, 7.99, 20.564], [3.211, 6.177, 23.195], [3.573, 9.023, 18.691], [1.764, 9.679, 24.714], [3.146, 6.126, 20.937], [4.574, 6.18, 24.677], [3.707, 6.617, 18.453], [1.766, 6.176, 24.714], [1.137, 2.52, 16.421], [7.019, 6.192, 24.728], [1.769, 2.678, 24.713], [1.084, 6.92, 14.506], [4.624, 4.436, 22.712], [0.622, 7.929, 24.291], [4.62, 0.934, 22.714], [0.621, 4.429, 24.29], [3.785, 10.267, 17.06], [3.228, 4.0, 18.83], [4.576, 2.688, 24.669], [6.962, 2.747, 17.134], [1.873, 2.338, 18.404], [1.945, 5.7, 18.81], [4.894, 4.703, 16.652], [4.892, 1.206, 20.614], [8.105, 9.088, 16.768], [9.819, 4.548, 20.587], [9.866, 0.943, 22.703], [3.64, 1.193, 19.098], [9.871, 7.938, 22.707], [4.624, 7.928, 22.717], [9.824, 9.692, 24.661], [5.87, 4.439, 24.302], [8.457, 6.192, 23.195], [1.848, 0.328, 17.741], [7.342, 7.94, 22.91], [7.019, 2.69, 24.722], [7.016, 9.69, 24.719], [0.749, 3.978, 19.216], [4.402, 4.473, 20.625], [1.311, 5.512, 16.849], [2.093, 0.929, 22.898], [9.825, 6.187, 24.668], [5.597, 3.124, 19.686], [8.455, 2.693, 23.191], [3.21, 9.68, 23.197], [9.577, 2.238, 18.189], [9.698, 0.79, 20.55], [9.337, 10.337, 18.625], [9.868, 4.441, 22.706], [2.097, 7.928, 22.905], [7.341, 4.446, 22.911], [2.093, 4.428, 22.9], [9.003, 2.684, 21.019], [9.827, 2.689, 24.663], [5.872, 7.936, 24.304], [3.209, 2.68, 23.192], [7.267, 6.548, 19.322], [2.328, 2.17, 15.141], [6.05, 3.472, 10.967], [1.167, 1.969, 13.713], [3.622, 9.72, 21.038], [8.7, 7.913, 18.998], [2.962, 3.785, 14.541], [7.734, 7.3, 15.822], [0.623, 9.621, 20.931], [0.765, 8.401, 18.685], [1.07, 1.392, 19.989], [6.153, 8.361, 19.555], [6.686, 0.685, 19.972], [0.171, 5.824, 15.419], [3.824, 6.334, 14.402], [9.247, 4.397, 16.339], [9.775, 7.122, 16.556], [3.554, 2.694, 21.206], [4.8, 6.651, 16.552], [5.72, 10.48, 17.45], [3.876, 8.59, 16.009], [8.514, 3.485, 17.639], [5.671, 6.011, 20.389], [4.476, 8.309, 14.15], [9.915, 8.942, 17.405], [6.736, 6.559, 17.364]]}, "structure_after_r2SCAN": {"cell_angstrom": [10.5, 10.5, 30.0], "elements": "Si O O O O Si O Si O O O O O O O O Si O O O O Si Si O Si Si Si Si O O O O O O O O O Si O O O Si Si O O O Si O Si Si Si Si O O Si O O O O O O O Si Si O O Si Si O Si O O Hf O O O Hf O O Hf O Hf Hf Hf O O O Hf Hf Hf O O O O O O O O O O O Hf O Hf Hf O O O Hf Hf O Hf O Hf O O O O O Hf Hf O O O O O Hf O O O O Hf Hf O Hf O O O O O O O Hf Hf Sc W O O O O O Sc O O O O O W O O O O Sc O O W O Sc W O", "tags": "11111001100110100000000001110111011111111100100110011011011010110000000121211111112121121212121212212222112111111121222221222111221221112222122211111111111111111111111111", "positions_angstrom": [[1.368, 9.398, 11.488], [4.834, 4.242, 12.939], [8.052, 10.253, 12.978], [1.816, 7.824, 11.361], [4.046, 0.099, 10.421], [8.188, 0.898, 6.921], [1.486, 5.811, 5.272], [3.972, 0.149, 12.044], [10.34, 6.13, 11.872], [5.612, 6.841, 7.269], [10.018, 4.666, 8.531], [8.335, 3.53, 9.83], [8.88, 6.056, 14.145], [2.063, 1.444, 7.892], [8.773, 9.27, 10.417], [3.98, 1.221, 5.943], [5.26, 0.381, 6.514], [0.76, 6.857, 7.587], [5.217, 0.581, 8.115], [10.128, 4.132, 6.025], [8.543, 2.496, 7.248], [6.962, 6.324, 8.067], [1.515, 7.2, 6.181], [6.756, 0.891, 6.109], [4.861, 9.972, 9.223], [1.395, 6.245, 11.404], [9.436, 2.502, 10.441], [7.996, 1.358, 12.781], [9.312, 0.175, 5.947], [4.16, 1.768, 12.319], [7.829, 5.212, 11.794], [2.42, 5.334, 12.299], [3.102, 7.544, 6.395], [10.461, 9.438, 12.285], [6.576, 2.067, 13.069], [2.462, 10.152, 12.388], [6.247, 9.394, 9.834], [10.396, 2.954, 13.205], [1.343, 10.238, 10.096], [10.379, 1.762, 9.352], [6.595, 5.52, 9.438], [5.374, 2.856, 12.302], [1.259, 4.335, 5.985], [4.125, 8.691, 8.53], [1.524, 5.692, 9.884], [7.865, 5.227, 7.202], [2.407, 1.551, 6.262], [8.305, 7.759, 12.402], [8.856, 6.25, 12.521], [0.943, 5.465, 8.408], [9.067, 4.085, 7.28], [7.718, 9.173, 9.216], [4.938, 9.663, 12.828], [0.387, 9.993, 7.811], [8.881, 9.215, 12.025], [9.042, 2.212, 13.693], [1.448, 0.438, 5.566], [8.489, 1.459, 11.236], [3.43, 1.935, 16.575], [7.754, 7.709, 8.5], [10.34, 3.229, 11.602], [8.077, 10.421, 8.266], [7.174, 4.446, 10.503], [3.452, 4.886, 13.498], [0.643, 8.482, 5.629], [5.111, 9.277, 6.19], [0.287, 9.986, 6.188], [4.492, 8.036, 7.073], [2.027, 2.975, 5.528], [0.948, 0.635, 8.812], [1.867, 4.512, 7.489], [0.254, 4.264, 14.089], [8.252, 9.477, 23.007], [8.233, 4.439, 18.833], [4.371, 9.47, 24.494], [0.36, 6.092, 20.004], [1.836, 9.863, 19.402], [6.006, 7.216, 14.696], [8.411, 9.421, 20.924], [4.94, 2.785, 17.539], [-0.113, 9.668, 15.902], [4.162, 7.534, 19.919], [0.417, 0.716, 24.104], [6.906, 9.672, 18.45], [7.137, 0.728, 22.724], [8.452, 6.015, 20.873], [2.89, 0.327, 14.887], [5.669, 0.723, 24.118], [9.751, 7.802, 20.372], [3.009, 5.961, 23.013], [3.322, 8.824, 18.485], [1.562, 9.463, 24.532], [2.946, 5.881, 20.703], [4.372, 5.965, 24.495], [3.559, 6.396, 18.243], [1.564, 5.96, 24.532], [1.024, 2.409, 16.175], [6.817, 5.977, 24.546], [1.567, 2.462, 24.531], [1.053, 6.862, 14.417], [4.422, 4.22, 22.53], [0.42, 7.714, 24.109], [4.418, 0.718, 22.532], [0.419, 4.213, 24.108], [3.594, 10.099, 16.888], [3.074, 3.756, 18.646], [4.374, 2.472, 24.487], [6.909, 2.518, 16.915], [1.658, 2.152, 18.192], [1.82, 5.454, 18.705], [4.829, 4.382, 16.58], [4.619, 0.94, 20.459], [7.828, 8.905, 16.59], [9.639, 4.358, 20.41], [9.664, 0.728, 22.52], [3.386, 0.995, 18.919], [9.669, 7.722, 22.525], [4.422, 7.713, 22.535], [9.622, 9.477, 24.478], [5.668, 4.223, 24.12], [8.255, 5.976, 23.013], [1.647, 0.157, 17.514], [7.14, 7.725, 22.728], [6.817, 2.474, 24.54], [6.814, 9.474, 24.537], [0.617, 3.777, 19.131], [4.259, 4.231, 20.415], [1.151, 5.371, 16.739], [1.891, 0.713, 22.716], [9.623, 5.971, 24.486], [5.445, 2.868, 19.52], [8.253, 2.477, 23.009], [3.008, 9.464, 23.015], [9.604, 2.168, 17.778], [9.49, 0.581, 20.403], [8.992, 10.282, 18.443], [9.666, 4.225, 22.524], [1.895, 7.712, 22.723], [7.139, 4.23, 22.729], [1.891, 4.213, 22.718], [8.813, 2.484, 20.816], [9.625, 2.473, 24.48], [5.67, 7.72, 24.122], [3.007, 2.465, 23.01], [7.089, 6.354, 19.132], [2.232, 1.98, 14.95], [5.997, 3.397, 10.9], [1.097, 1.88, 13.481], [3.411, 9.517, 20.844], [8.476, 7.778, 18.814], [2.923, 3.598, 14.393], [7.614, 7.048, 15.666], [0.42, 9.428, 20.772], [0.471, 8.37, 18.481], [0.816, 1.18, 19.749], [5.91, 8.144, 19.25], [6.415, 0.411, 19.891], [0.093, 5.764, 15.284], [3.7, 6.154, 14.424], [9.033, 4.41, 16.1], [9.665, 7.076, 16.372], [3.354, 2.489, 21.025], [4.679, 6.341, 16.393], [5.494, 10.567, 17.336], [3.959, 8.43, 15.885], [8.422, 3.357, 17.365], [5.485, 5.816, 20.203], [4.463, 8.13, 14.026], [9.639, 8.888, 17.211], [6.603, 6.297, 17.18]]}, "run_times": ["melt and quench of 2 cells with the learned potential PET-MAD, 64 runs (170 atoms): 4,254 to 5,451 s each on 4 vCPUs (AMD EPYC).", "r²SCAN relaxation, 128 runs (170 atoms): 150 to 1,060 s each on 16 vCPUs (AMD EPYC, Intel Xeon).", "HSE06 single point, 4 runs (170 atoms): 448 to 1,343 s each on 16 vCPUs (AMD EPYC, Intel Xeon)."]}